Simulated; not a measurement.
{"formula": "C12H10Br2Te", "space_group": "I4_1", "property": "band gap", "method": {"name": "HSE06, without phonons or spin–orbit coupling, but for the values that name the coupling", "program": "dft", "known_error": ""}, "notes": ["The change that spin–orbit coupling makes to the gap is from HSE06 made self-consistent with it.", "Coordinates of k are in the reciprocal axes of the conventional cell."], "structure": {"cell": {"a": 11.363, "c": 9.444}, "sites": [["C", "8b", 0.0043, 0.6406, 0], ["C", "8b", 0.0047, 0.8284, 0.1853], ["C", "8b", 0.0828, 0.3522, 0.1032], ["C", "8b", 0.082, 0.2573, 0.1961], ["C", "8b", 0.0914, 0.8201, 0.0822], ["C", "8b", 0.0915, 0.7258, 0.9881], ["H", "8b", 0.0053, 0.9015, 0.259], ["H", "8b", 0.0815, 0.1508, 0.8616], ["H", "8b", 0.1135, 0.6595, 0.3245], ["H", "8b", 0.1491, 0.251, 0.2771], ["H", "8b", 0.1594, 0.7192, 0.9082], ["Te", "4a", 0, 0, 0.6001], ["Br", "8b", 0.0088, 0.2378, 0.5946]], "relaxed_in": "r²SCAN+rVV10", "starting_structure": "a measured one from the Crystallography Open Database"}, "values": {"band_gap_eV": 3.58, "gap_type": "indirect", "valence_top_at": "Γ", "conduction_bottom_at": "zone-boundary point k = (1, 0, 0)", "least_direct_gap_eV": 3.74, "least_direct_gap_at": "Γ", "band_gap_with_spin_orbit_eV": 3.53, "least_direct_gap_with_spin_orbit_eV": 3.6}, "ground_state": {"method": "r²SCAN+rVV10", "program": "dft", "energy_above_hull_meV_per_atom": 165, "band_gap_eV": 3.0, "band_gap_with_spin_orbit_eV": 2.95, "magnetic_order": "none"}, "run_times": {"this_property": ["HSE06 single point with band energies (50 atoms, 3×3×3 k-mesh, bands at 5 k-points): 36 s on 16 vCPUs (AMD EPYC).", "HSE06 single point (50 atoms, 2×2×2 k-mesh): 9 s on 16 vCPUs (AMD EPYC).", "HSE06+SOC single point (50 atoms, 2×2×2 k-mesh): 52 s on 16 vCPUs (AMD EPYC).", "Together these used 26 vCPU-minutes."]}}